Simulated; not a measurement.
{"formula": "WOF4", "space_group": "I4", "property": "lattice thermal conductivity", "of": {"temperature_K": 300}, "method": {"name": "the phonons' Boltzmann equation by relaxation times, with three-phonon and isotope scattering, and wave-like tunnelling between branches, on forces from r²SCAN+rVV10", "program": "The DFT code and phono3py 4.13, with our own scripts for the force constants", "known_error": "In our tests near 300 K, some in PBEsol, crystals that were too anharmonic for this method or had imaginary modes came out at 0.3 to 4 times the measured value."}, "notes": ["The crystal is taken as perfectly ordered, and any mixing of its elements on one kind of site, as in a solid solution, would usually lower the conductivity, and greatly if their masses differ widely.", "Wavevectors q are in the reciprocal axes of the conventional cell.", "The values leave out spin–orbit coupling.", "The remaining notes are on the crystal's structure and ground state.", "In a wide-gap oxide of Ti, V, Nb, Ta, Mo or W, the gap in r²SCAN+rVV10 is typically 0 to 15% below the measured edge of absorption, by our tests.", "With spin–orbit coupling a gap in r²SCAN+rVV10 is usually too narrow, so it needn't be nearer the real one than the gap without."], "caution": "Some of these results are doubtful; see the notes after them.", "structure": {"cell": {"a": 6.317, "c": 3.955}, "sites": [["W", "2a", 0, 0, 0], ["O", "2a", 0, 0, 0.4346], ["F", "8c", 0.0857, 0.2746, 0.9186]], "relaxed_in": "r²SCAN+rVV10", "starting_structure": "a calculated one from the Materials Project"}, "values": {"conductivity_W_per_m_K": null}, "ground_state": {"method": "r²SCAN+rVV10", "program": "dft", "energy_above_hull_meV_per_atom": 0, "magnetic_order": "none"}, "notes_on_the_results": {"notes": ["The conductivity isn't settled, since the fitted force constants give imaginary phonons, among them a long sound wave of 6i cm⁻¹ at q = (1/12, 1/12, 0) (in the Brillouin zone of I4), with 67% of its kinetic energy on W and 27% on F, which may be the fit's error or a real instability.", "With the imaginary modes simply left out, phono3py gives 3.9 W/(m K) at 300 K, as a mean over directions, with principal values from 1.2 to 9.3. That is by relaxation times and tunnelling, and without four-phonon scattering. It may be far off, and counts as no value. In our test in DFT, five real crystals with modes of up to 110i cm⁻¹ came out at 0.3 to 1.9 times their measured conductivities.", "A separate calculation of its harmonic spectrum, by frozen waves, found no imaginary mode at its own wavevectors."]}, "run_times": {"this_property": ["Drawing of randomly displaced supercells: 2 s on 4 vCPUs (AMD EPYC).", "r²SCAN+rVV10 single point, 248 runs: from 5 s (18 atoms, 2×2×2 k-mesh) to 20 s (30 atoms, 16 k-points) on 4 vCPUs (AMD EPYC), summing to 42 min.", "r²SCAN DFPT permittivity and Born charges with their ground state (6 atoms, 108 k-points, further k-points of its own for the field's response): 20 s on 4 vCPUs (AMD EPYC).", "phono3py, harmonic phonons, after a fit of force constants to given forces (6 atoms, 2,106 q-points): 46 s on 16 vCPUs (AMD EPYC).", "phono3py, phonon Boltzmann transport by relaxation times with three-phonon scattering, after a fit of force constants to given forces (6 atoms, 2,106 q-points): 3.8 min on 16 vCPUs (AMD EPYC).", "Together these used 4.1 vCPU-hours."]}}